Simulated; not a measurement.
{"formula": "Rb3KNp2Te6", "space_group": "C2/m", "property": "relaxed structure and formation energy", "method": {"name": "r²SCAN+rVV10", "program": "dft", "known_error": "On compounds of Pa to Cm in our tests, with or without rVV10, it missed over 50 measured formation enthalpies by 0.07 to 0.08 eV per atom and 147 volumes by 2.2% on average."}, "notes": ["A learned potential took the relaxation's first steps, and DFT finished it. No distortion of lower symmetry was looked for, except any that an order of spins or orbitals brings, so the crystal may be unstable against one.", "The values with spin–orbit coupling rest on a further run, with no atom moved and the spins started along c. All the others leave it out. With Pa to Cm we haven't tested the coupling's effect on the formation energy against measurement, and it can differ much between functionals and between programs.", "The hull is built from a list of measured and predicted phases of these elements, in the same method. Most of those were relaxed by a learned potential and then loosely by DFT, which in a few left the potential's cell as it was.", "In our tests the cohesive energies of Th to Cm missed by up to 1 eV per atom.", "A label such as Rb1 counts that element's sites, in the structure's order.", "The formation energy is relative to bcc Rb, bcc K, α-Np and trigonal Te.", "Our list of phases has no other structure of this formula, so none was compared.", "A partly filled 5f shell has several states in r²SCAN, and a calculation can end in one that is up to 0.1 eV per atom above the lowest, with another gap and another ranking of the magnetic orders.", "The moments on neptunium are the spins alone, without the orbital moment, which opposes the spin and is usually as large or larger. The real moments on neptunium, and their order, may be quite different, or they may vanish.", "Neptunium has no stable isotope, so this crystal is radioactive.", "Its gap is called direct or indirect in the zone of the magnetic cell, which is twice as large as the crystal's primitive cell and folds its bands.", "With moments on an open 5f shell, the gap in r²SCAN+rVV10 was typically one to two thirds of HSE06's in our tests, both without spin–orbit coupling, which may narrow them.", "With spin–orbit coupling a gap in r²SCAN+rVV10 is usually too narrow, so it needn't be nearer the real one than the gap without.", "r²SCAN+rVV10 can choose the wrong magnetic order, or give one to a crystal that really has none."], "caution": "Some of these results are doubtful; see the notes after them.", "structure": {"cell": {"a": 21.335, "b": 4.616, "c": 10.088, "beta": 106.91}, "sites": [["Rb", "2a", 0, 0, 0], ["Rb", "4i", 0.3461, 0, 0.6654], ["K", "2c", 0, 0, 0.5], ["Np", "4i", 0.3314, 0, 0.1668], ["Te", "4i", 0.1731, 0, 0.633], ["Te", "4i", 0.1785, 0, 0.0531], ["Te", "4i", 0.4741, 0, 0.2403]], "relaxed_in": "r²SCAN+rVV10", "before_relaxation": {"source": "a calculated one from the Alexandria database", "space_group": "C2/m", "cell": {"a": 21.591, "b": 4.635, "c": 10.248, "beta": 106.98}, "sites": [["Rb", "2a", 0, 0, 0], ["Rb", "4i", 0.3452, 0, 0.663], ["K", "2c", 0, 0, 0.5], ["Np", "4i", 0.33, 0, 0.1633], ["Te", "4i", 0.1736, 0, 0.6394], ["Te", "4i", 0.179, 0, 0.0491], ["Te", "4i", 0.4721, 0, 0.2381]]}}, "values": {"formation_energy_eV_per_atom": -1.238, "energy_above_hull_meV_per_atom": 58, "cohesive_energy_eV_per_atom": 3.59, "band_gap_eV": 0.52, "gap_is_direct": true, "least_direct_gap_eV": 0.52, "density_g_per_cm3": 5.36, "volume_Å3_per_atom": 39.6, "magnetic_order": "antiferromagnetic", "kind_of_order_is_decided_in_this_method": true, "net_moment_μB_per_formula_unit": 0.0, "formation_energy_with_spin_orbit_eV_per_atom": -1.229, "band_gap_with_spin_orbit_eV": 0.38, "dimensions_of_bonding": 3, "is_polar": false, "nearest_neighbours_Å": {"Np–Te": 2.92, "K–Te": 3.41, "Rb–Te": 3.5}, "neighbours": {"Rb1": "6 Te (4 at 3.50 and 2 at 3.69 Å) [RbTe₆ octahedron, angles 75 to 105°]", "Rb2": "6 Te at 3.61 to 3.81 Å [RbTe₆ octahedron, angles 73 to 103°]", "K": "6 Te (4 at 3.41 and 2 at 3.54 Å) [KTe₆ octahedron, angles 78 to 102°]", "Np": "6 Te at 2.92 to 3.16 Å [NpTe₆ octahedron, angles 84 to 97°]", "Te1": "2 Np at 3.09 Å (97° apart), 1 K at 3.54 Å and 3 Rb (1 at 3.61 and 2 at 3.72 Å)", "Te2": "3 Np (1 at 3.13 and 2 at 3.16 Å) and 3 Rb (1 at 3.69 and 2 at 3.81 Å)", "Te3": "1 Np at 2.92 Å, 2 K at 3.41 Å and 3 Rb (2 at 3.50 and 1 at 3.67 Å)"}, "lowest_mixture_of_other_formulas": [{"formula": "RbNpTe2", "space_group": "R-3m", "share_of_atoms": 0.667, "formation_energy_eV_per_atom": -1.432, "structure_is_from": "Alexandria"}, {"formula": "Rb2Te2", "space_group": "Pbam", "share_of_atoms": 0.167, "formation_energy_eV_per_atom": -1.033, "structure_is_from": "the Materials Project"}, {"formula": "K2Te2", "space_group": "Pbam", "share_of_atoms": 0.167, "formation_energy_eV_per_atom": -1.014, "structure_is_by_analogy": true}], "energy_above_that_mixture_meV_per_atom": 58}, "notes_on_the_results": {"notes": ["Through its 6 Te, Np shares edges with 4 Np. That count leaves out Rb and K.", "Against the structure on which the magnetic orders were first compared, the lowest one's relaxation strains the crystal by up to 1.4%.", "Spin–orbit coupling changes the gap by at most a third, and on average narrows the direct gaps by under a third of the least one, so the bands are taken not to be inverted by it. Its band edges weren't searched for again with spin–orbit coupling, so its gap with that may be too wide."]}, "run_times": {"relaxation_and_ground_state": ["The learned potential PET-OMat, first guess at the structure, which DFT may not use (12 atoms): 6 s on 4 vCPUs (AMD EPYC).", "r²SCAN+rVV10 single point (12 atoms, 24 k-points, spin-polarised): 4.6 min on 4 vCPUs (Intel Xeon).", "r²SCAN+rVV10 single point, 16 runs (spin-polarised, light settings): from 71 s (12 atoms, 108 k-points) to 10 min (48 atoms, 40 k-points) on 16 vCPUs, summing to 50 min.", "r²SCAN+rVV10 relaxation, 4 runs (spin-polarised): from 3.2 min (12 atoms, 192 k-points, 2 steps) to 17 min (24 atoms, 96 k-points, 2 steps) on 16 vCPUs (Intel Xeon), summing to 43 min.", "r²SCAN+rVV10 single point with band energies, 3 runs (24 atoms, spin-polarised): from 4.9 min (18 k-points, bands at 13 k-points) to 15 min (96 k-points, bands at 104 k-points) on 16 vCPUs (Intel Xeon), summing to 33 min.", "r²SCAN+rVV10+SOC single point with band energies (24 atoms, 18 k-points, bands at 13 k-points): 29 min on 16 vCPUs (Intel Xeon).", "Together these used 42 vCPU-hours."]}}